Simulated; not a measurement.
{"formula": "Er2Ru3Si5", "space_group": "Ibam", "property": "electric field gradients and quadrupole couplings", "method": {"name": "r²SCAN", "program": "our DFT code", "known_error": "In our tests on 74 crystals, 83 quadrupole couplings of various elements lay typically 10% from the measured ones, and within 25% four times in five, though small ones can be far off."}, "notes": ["The gradients are for atoms at rest. Vzz is the tensor's principal value of largest size. A coupling is the size of eQVzz/h, for the isotope's tabulated quadrupole moment Q (Stone, IAEA, INDC(NDS)-0833, 2021). A site's number counts its element's sites in the structure's order.", "In our tests on five metals of lanthanides with 4f in the core, each relaxed in both codes, our DFT code's and VASP's gradients at atoms other than the lanthanide and Pt differed by up to a quarter, and small ones and their asymmetries by more.", "Any hyperfine field from the 4f moments of Er is left out.", "The remaining notes are on the crystal's structure and ground state.", "Er is calculated as trivalent, with its 4f electrons held in the core, so their moment and levels are left out. Its PAW file is pslibrary's, regenerated with an added f projector that was set by agreement with VASP."], "caution": "Some of these results are doubtful; see the notes after them.", "structure": {"cell": {"a": 9.54, "b": 12.08, "c": 5.543}, "sites": [["Er", "8j", 0.2319, 0.364, 0], ["Ru", "4a", 0, 0, 0.25], ["Ru", "8j", 0.0928, 0.6463, 0], ["Si", "4b", 0.5, 0, 0.25], ["Si", "8g", 0, 0.2076, 0.25], ["Si", "8j", 0.169, 0.0957, 0]], "relaxed_in": "r²SCAN", "starting_structure": "a calculated one from the Materials Project"}, "values": {"sites": {"Er": {"Vzz_1e21_V_per_m2": null}, "Ru1": {"Vzz_1e21_V_per_m2": -8.0, "asymmetry": 0.92, "Vzz_axis": "along c", "isotope": "101Ru", "quadrupole_coupling_size_MHz": 89.0, "highest_NQR_line_MHz": 23.9}, "Ru2": {"Vzz_1e21_V_per_m2": 4.2, "asymmetry": 0.71, "Vzz_axis": "along c", "isotope": "101Ru", "quadrupole_coupling_size_MHz": 46.7, "highest_NQR_line_MHz": 13.0}, "Si1": {"Vzz_1e21_V_per_m2": -6.04, "asymmetry": 0.31}, "Si2": {"Vzz_1e21_V_per_m2": 3.89, "asymmetry": 0.85}, "Si3": {"Vzz_1e21_V_per_m2": -4.92, "asymmetry": 0.43}}}, "ground_state": {"method": "r²SCAN", "program": "our DFT code", "energy_above_hull_meV_per_atom": 0, "magnetic_order_without_4f_moments": "none"}, "notes_on_the_results": {"notes": ["In 10²¹ V/m², Vzz comes out as +9.24 (asymmetry 0.01) at Er. That isn't given as a value, since the 4f electrons are frozen as a round shell, which leaves out their own gradient.", "By Löwdin's projections, Ru1's d orbitals hold 7.52 electrons, and dxy + dx²−y² − (dxz + dyz)/2 − dz² is −0.09, with z along the axis of Vzz; Ru2's d orbitals hold 7.58 electrons, and dxy + dx²−y² − (dxz + dyz)/2 − dz² is −0.03, with z along the axis of Vzz. These counts move charge from anions to cations, so they compare only between sites with like neighbours, and to about 0.03 electron. A positive imbalance makes Vzz more positive, but uneven p orbitals, which aren't counted, often outweigh it.", "At Si1, Si2 and Si3, a coarser mesh of k-points may change the gradient by up to a quarter, or by 0.04 × 10²¹ V/m² where it is small.", "Where the asymmetry is near 1, Vzz's sign and axis say little."]}, "run_times": {"this_property": ["Our DFT code, r²SCAN single point with electric field gradients, 2 runs (20 atoms): 17 s (288 k-points) and 33 s (576 k-points) on 16 vCPUs (AMD EPYC).", "Our DFT code, r²SCAN single point (20 atoms, 288 k-points): 21 s on 16 vCPUs (AMD EPYC).", "Together these used 19 vCPU-minutes."]}}